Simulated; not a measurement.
{"formula": "LaZr2Rh2", "space_group": "I4/mmm", "property": "relaxed structure and formation energy", "method": {"name": "r²SCAN", "program": "dft", "known_error": "On alloys and other crystals with few anions or none in our tests, it missed measured formation enthalpies by 0.05 eV per atom and volumes by 1.5% on average. Its competing phases and elements may have used any of our builds. Put on one zero, their energies agreed within 0.13 meV per atom in nine of ten, but about one magnetic run in fifty ended in another state."}, "notes": ["A learned potential took the relaxation's first steps, and DFT finished it. No distortion of lower symmetry was looked for, except any that an order of spins or orbitals brings, so the crystal may be unstable against one.", "The hull is built from a list of measured and predicted phases of these elements, in the same method. Most of those were relaxed by a learned potential and then loosely by DFT, which in a few left the potential's cell as it was.", "In our tests the cohesive energies of 22 transition metals missed by 0.4 eV per atom on average, and a compound carries its elements' errors in proportion.", "The states at the Fermi level are averaged over about 0.1 eV.", "The formation energy is relative to double hcp La, ω-Zr (lower in r²SCAN than its usual form) and fcc Rh.", "Our list of phases has no other structure of this formula, so none was compared."], "structure": {"cell": {"a": 4.569, "c": 10.866}, "sites": [["La", "2a", 0, 0, 0], ["Zr", "4d", 0, 0.5, 0.25], ["Rh", "4e", 0, 0, 0.3777]], "relaxed_in": "r²SCAN", "before_relaxation": {"source": "a calculated one from the Alexandria database", "space_group": "I4/mmm", "cell": {"a": 4.577, "c": 10.979}, "sites": [["La", "2a", 0, 0, 0], ["Zr", "4d", 0, 0.5, 0.25], ["Rh", "4e", 0, 0, 0.3786]]}}, "values": {"formation_energy_eV_per_atom": -0.675, "energy_above_hull_meV_per_atom": 52, "cohesive_energy_eV_per_atom": 5.91, "band_gap_eV": 0.0, "states_at_fermi_level_per_eV_per_atom": 0.65, "unenhanced_sommerfeld_coefficient_mJ_per_K2_per_mol_of_atoms": 1.53, "density_g_per_cm3": 7.72, "volume_Å3_per_atom": 22.69, "magnetic_order": "none", "dimensions_of_bonding": 3, "is_polar": false, "nearest_neighbours_Å": {"Rh–Rh": 2.66, "Zr–Rh": 2.67, "La–Rh": 3.49}, "neighbours": {"La": "8 Rh at 3.49 Å and 8 Zr at 3.55 Å", "Zr": "4 Rh at 2.67 Å, 4 Zr at 3.23 Å and 4 La at 3.55 Å [distorted cuboctahedron]", "Rh": "1 Rh at 2.66 Å, 4 Zr at 2.67 Å and 4 La at 3.49 Å"}, "lowest_mixture_of_other_formulas": [{"formula": "LaZrRh", "space_group": "P4/nmm", "share_of_atoms": 0.6, "formation_energy_eV_per_atom": -0.63, "structure_is_from": "OQMD"}, {"formula": "ZrRh", "space_group": "Pnma", "share_of_atoms": 0.4, "formation_energy_eV_per_atom": -0.871, "structure_is_from": "the Materials Project"}], "energy_above_that_mixture_meV_per_atom": 52}, "notes_on_the_results": {"notes": ["No lower state came from starting with parallel or opposed spins."]}, "run_times": {"relaxation_and_ground_state": ["The learned potential PET-MAD, first guess at the structure, which DFT may not use (5 atoms): 15 s on 4 vCPUs (AMD EPYC).", "r²SCAN single point, 8 runs: from 6 s (5 atoms, 288 k-points, light settings) to 27 s (10 atoms, 144 k-points, spin-polarised, light settings) on 4 vCPUs (AMD EPYC), summing to 1.7 min.", "r²SCAN single point (10 atoms, 144 k-points, spin-polarised, light settings): 11 s on 16 vCPUs (AMD EPYC).", "r²SCAN relaxation (5 atoms, 400 k-points, 5 steps): 14 s on 4 vCPUs (AMD EPYC).", "r²SCAN single point with band energies (5 atoms, 400 k-points, bands at 184 k-points): 16 s on 4 vCPUs (AMD EPYC).", "Together these used 13 vCPU-minutes."]}}